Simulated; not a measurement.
{"formula": "Cs3RbBr4", "space_group": "Cmmm", "property": "electric field gradients and quadrupole couplings", "method": {"name": "r²SCAN+rVV10", "program": "dft", "known_error": "In our tests on 74 crystals, 83 quadrupole couplings of various elements lay typically 10% from the measured ones, and within 25% four times in five, though small ones can be far off."}, "notes": ["The gradients are for atoms at rest. Vzz is the tensor's principal value of largest size. A coupling is the size of eQVzz/h, for the isotope's tabulated quadrupole moment Q (Stone, IAEA, INDC(NDS)-0833, 2021). A site's number counts its element's sites in the structure's order.", "The remaining notes are on the crystal's structure and ground state.", "The gap of a halide in r²SCAN+rVV10 is typically 25 to 35% too narrow, by our tests."], "caution": "Some of these results are doubtful; see the notes after them.", "structure": {"cell": {"a": 10.101, "b": 14.266, "c": 5.037}, "sites": [["Cs", "2a", 0, 0, 0], ["Cs", "4f", 0.25, 0.25, 0.5], ["Rb", "2b", 0.5, 0, 0], ["Br", "4h", 0.2604, 0, 0.5], ["Br", "4i", 0, 0.2555, 0]], "relaxed_in": "r²SCAN+rVV10", "starting_structure": "a calculated one from the Alexandria database"}, "values": {"sites": {"Cs1": {"Vzz_1e21_V_per_m2": -1.06, "asymmetry": 0.86, "isotope": "133Cs", "quadrupole_coupling_size_MHz": 0.088, "highest_NQR_line_MHz": 0.017}, "Cs2": {"Vzz_1e21_V_per_m2": -1.53, "asymmetry": 0.92, "isotope": "133Cs", "quadrupole_coupling_size_MHz": 0.127, "highest_NQR_line_MHz": 0.025}, "Rb": {"Vzz_1e21_V_per_m2": 0.48, "asymmetry": 0.75, "isotope": "87Rb", "quadrupole_coupling_size_MHz": 1.53, "highest_NQR_line_MHz": 0.836}, "Br1": {"Vzz_1e21_V_per_m2": -1.62, "asymmetry": 0.08, "Vzz_axis": "along b (towards a neighbouring Cs)", "isotope": "79Br", "quadrupole_coupling_size_MHz": 12.1, "highest_NQR_line_MHz": 6.04}, "Br2": {"Vzz_1e21_V_per_m2": 1.62, "asymmetry": 0.05, "Vzz_axis": "along b (along its bonds to Cs and Rb)", "isotope": "79Br", "quadrupole_coupling_size_MHz": 12.1, "highest_NQR_line_MHz": 6.06}}}, "ground_state": {"method": "r²SCAN+rVV10", "program": "dft", "energy_above_hull_meV_per_atom": 37, "magnetic_order": "none"}, "notes_on_the_results": {"notes": ["By Löwdin's projections, Br1's p orbital along the axis of Vzz holds 1.83 electrons, and the two across it 1.86 each on average; Br2's p orbital along the axis of Vzz holds 1.85 electrons, and the two across it 1.82 each on average. These counts move charge from anions to cations, so they compare only between sites with like neighbours, and to about 0.03 electron. In our tests an imbalance of under 0.2 electron followed the gradient poorly.", "Where the asymmetry is near 1, Vzz's sign and axis say little."]}, "run_times": {"this_property": ["r²SCAN+rVV10 single point with electric field gradients (8 atoms, 120 k-points): 18 s on 4 vCPUs (Intel Xeon).", "r²SCAN+rVV10 single point (8 atoms, 120 k-points): 35 s on 4 vCPUs (Intel Xeon).", "Together these used 3.5 vCPU-minutes."]}}